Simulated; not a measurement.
{"formula": "Y6C2OSe3", "space_group": "C2/m", "property": "plasma frequency and Fermi velocity", "method": {"name": "r²SCAN", "program": "The DFT code and BoltzTraP2 26.3.1", "known_error": "In our tests on 28 metals, its plasma frequencies missed the measured ones by 13% in the median and were mostly too high, most of all in the magnets Fe and FeSn, at 1.7 and 2.6 times the measured."}, "notes": ["BoltzTraP2 interpolated the bands from 685 irreducible k-points. The sums over the Fermi surface are at 300 K, without spin–orbit coupling. The plasma frequency is Drude's, unscreened. All electrons are taken to have one mean free path λ, which isn't calculated. Correlations that make electrons heavier are left out."], "structure": {"cell": {"a": 16.893, "b": 3.737, "c": 7.792, "beta": 106.75}, "sites": [["Y", "4i", 0.1601, 0, 0.1132], ["Y", "4i", 0.1765, 0, 0.5563], ["Y", "4i", 0.4861, 0, 0.7692], ["C", "4i", 0.3368, 0, 0.6739], ["O", "2a", 0, 0, 0], ["Se", "2c", 0, 0, 0.5], ["Se", "4i", 0.3358, 0, 0.1668]], "relaxed_in": "r²SCAN", "starting_structure": "a calculated one from the Alexandria database"}, "values": {"plasma_frequency_eV": 3.42, "rms_fermi_velocity_1e5_m_per_s": 5.23, "resistivity_times_mean_free_path_1e-16_ohm_m2": 22.9, "lowest_plasma_frequency_eV": 2.73, "highest_plasma_frequency_eV": 3.95, "resistivity_times_mean_free_path_along_best_axis_1e-16_ohm_m2": 17.9, "resistivity_times_mean_free_path_along_worst_axis_1e-16_ohm_m2": 34.2}, "ground_state": {"method": "r²SCAN", "program": "dft", "energy_above_hull_meV_per_atom": 54, "magnetic_order": "none"}, "notes_on_the_results": {"notes": ["The plasma frequency is 3.95 eV along b, 3.47 at 20° from [101] and 2.73 at 22° from [10−1], with a root mean square of 3.42. On their own k-mesh, these sums have 0.32 states per eV and atom at the Fermi level.", "The resistivity times λ is 17.9 × 10⁻¹⁶ Ω m² along b, 21.9 at 18° from [101] and 34.2 at 24° from [10−1], with a harmonic mean of 22.9."]}, "run_times": {"this_property": ["r²SCAN single point with band energies, 5 runs (12 atoms, 192 k-points): from 13 s (bands at 112 k-points) to 24 s (bands at 685 k-points) on 16 vCPUs (AMD EPYC), summing to 89 s.", "BoltzTraP2, band interpolation and Boltzmann transport, 3 runs (12 atoms, 3 bands): from 3 s (112 irreducible k-points) to 3 s (685 irreducible k-points) on 4 vCPUs (AMD EPYC), summing to 9 s.", "Together these used 24 vCPU-minutes."]}}